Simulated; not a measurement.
{"formula": "Rb2CoCl4", "space_group": "Pnma", "property": "a calculation that gave no result", "of": {"calculation": "magnetocrystalline anisotropy", "settings": {"functional": "r2SCAN", "self-consistent": false}}, "method": {"name": "magnetocrystalline anisotropy, for the crystal as relaxed in r²SCAN+U+rVV10 (U = 2.3 eV on Co)", "program": "dft"}, "notes": ["The remaining notes are on the crystal's structure and ground state.", "In our tests on five chlorides and bromides, the gap in r²SCAN with a U was up to 1.5 eV too narrow.", "r²SCAN+U+rVV10 can choose the wrong magnetic order, or give one to a crystal that really has none."], "caution": "The crystal's structure or ground state is in some doubt; see the notes after the results.", "structure": {"cell": {"a": 9.249, "b": 7.089, "c": 12.511}, "sites": [["Rb", "4c", 0.019, 0.25, 0.1742], ["Rb", "4c", 0.3724, 0.25, 0.9132], ["Co", "4c", 0.2747, 0.25, 0.5755], ["Cl", "4c", 0.1839, 0.25, 0.4068], ["Cl", "4c", 0.5186, 0.25, 0.5914], ["Cl", "8d", 0.1767, -0.0064, 0.6539]], "relaxed_in": "r²SCAN+U+rVV10 (U = 2.3 eV on Co)", "starting_structure": "a measured one from the Crystallography Open Database"}, "ground_state": {"method": "r²SCAN+U+rVV10", "program": "dft", "energy_above_hull_meV_per_atom": 1, "magnetic_order": "ferrimagnetic", "kind_of_order_is_decided_in_this_method": false}, "notes_on_the_results": {"notes": ["The anisotropy is not settled, since the spins' response to spin–orbit coupling comes out unstable. An unstable response may be the method's fault, or the calculated collinear order may be no minimum.", "The remaining notes are on the crystal's structure and ground state.", "An atom of Co has a shortest bond of 2.26 Å, against 2.08 in the starting structure.", "The magnetic order is undecided, since the lowest states are too close to rank with confidence.", "The gap depends on the order: in r²SCAN+U+rVV10 and on the same k-points, another state, with opposed spins and no net moment, has a gap that is 0.07 eV wider."]}, "run_times": {"this_calculation": ["r²SCAN single point with force-theorem magnetic anisotropy, stopped by an error, 3 runs (28 atoms, 18 k-points, spin-polarised): 4.1 to 5.9 min each on 16 vCPUs (AMD EPYC), summing to 15 min."]}}